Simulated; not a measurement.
{"formula": "ZnNi9O10", "space_group": "P-1", "property": "dielectric response", "method": {"name": "r²SCAN+U (U = 2.4 eV on Ni) finite displacements for the vibrations and the Born charges, by forces and Berry phases, and HSE06 perturbation theory for the electronic permittivity, at 0 K, in its magnetic order", "program": "dft", "known_error": "In our tests of this method on magnetic insulators in which HSE06 gave a value, most of them with a U, the electronic permittivity was typically 5% from the measured one (12 crystals, whose mean errors reached 10%), and the static one typically 7% (15, many measured at room temperature, whose mean errors reached 21%)."}, "notes": ["Perturbation theory here doesn't take r²SCAN with spin, so the electronic permittivity is HSE06's, on the same structure.", "The indices and the reflectance, at normal incidence, hold well below the gap and above the vibrations, and the polarisability is by Clausius and Mossotti's relation. A single permittivity is a mean over directions, and the single index and the reflectance follow from the mean electronic permittivity. The principal indices are listed lowest first, and the birefringence is their spread.", "Tensors have x along a and y in the plane of a and b, and a Born tensor is that of the atom at its site's listed position, with a row for each direction of the field. An element's sites are numbered in the structure's order.", "The listed frequencies are harmonic, at Γ and transverse, with each degenerate set given once. Stability away from Γ wasn't calculated.", "The remaining notes are on the crystal's structure and ground state.", "In our tests on oxides of divalent Mn or Ni, the gap in r²SCAN with a U was mostly too narrow, by up to 1.8 eV.", "r²SCAN+U can choose the wrong magnetic order, or give one to a crystal that really has none."], "values": {"static_permittivity": 12.5, "electronic_permittivity": 5.01, "ionic_permittivity": 7.52, "refractive_index": 2.24, "principal_refractive_indices": [2.237, 2.238, 2.242], "birefringence": 0.005, "reflectance_below_the_gap": 0.146, "electronic_polarisability_Å3_per_formula_unit": 25.2, "static_permittivity_tensor": [[12.3, 0, 0], [0, 12.8, -0.4], [0, -0.4, 12.5]], "electronic_permittivity_tensor": [[5.01, 0, 0], [0, 5.02, -0.01], [0, -0.01, 5.01]], "born_charges_e": [{"site": "Zn", "mean": 2.48, "tensor": [[2.48, 0, 0.01], [0, 2.47, 0], [0, 0, 2.48]]}, {"site": "Ni1", "mean": 2.18, "tensor": [[2.19, 0.03, 0.02], [0.03, 2.14, -0.02], [0.01, -0.02, 2.2]]}, {"site": "Ni2", "mean": 2.17, "tensor": [[2.16, 0, -0.01], [0, 2.2, -0.04], [0, -0.04, 2.16]]}, {"site": "Ni3", "mean": 2.18, "tensor": [[2.17, 0, -0.02], [0, 2.21, -0.01], [-0.01, -0.01, 2.15]]}, {"site": "Ni4", "mean": 2.17, "tensor": [[2.15, -0.01, 0.01], [-0.01, 2.18, -0.01], [0.01, -0.01, 2.19]]}, {"site": "Ni5", "mean": 2.17, "tensor": [[2.13, 0, 0], [0, 2.21, -0.03], [0, -0.03, 2.17]]}, {"site": "O1", "mean": -2.18, "tensor": [[-2.16, -0.02, 0.01], [0, -2.21, 0.03], [0.01, 0.03, -2.17]]}, {"site": "O2", "mean": -2.21, "tensor": [[-2.22, 0.03, -0.02], [0.01, -2.27, 0], [-0.02, 0, -2.16]]}, {"site": "O3", "mean": -2.22, "tensor": [[-2.22, 0.03, -0.02], [0.04, -2.18, 0.04], [0, 0.04, -2.27]]}, {"site": "O4", "mean": -2.22, "tensor": [[-2.18, -0.04, 0.01], [-0.05, -2.24, 0], [0.01, 0, -2.24]]}, {"site": "O5", "mean": -2.18, "tensor": [[-2.16, 0, 0.02], [0, -2.21, 0.03], [-0.01, 0.02, -2.17]]}], "infrared_active_frequencies_cm-1": [154, 165, 168, 188, 196, 197, 202, 205, 210, 223, 253, 270, 274, 296, 323, 356, 370, 377, 377, 382, 385, 391, 397, 406, 409, 438, 476, 506, 522, 523], "permittivity_that_each_adds": [0.08, 0.12, 0.1, 0.04, 0.01, 0.01, 0.0, 0.0, 0.01, 0.0, 0.02, 0.02, 0.02, 0.02, 0.01, 0.02, 2.19, 0.58, 1.18, 0.85, 1.29, 0.9, 0.02, 0.02, 0.0, 0.0, 0.0, 0.0, 0.0, 0.0], "other_optical_frequencies_cm-1": [167, 188, 191, 199, 205, 206, 219, 226, 261, 277, 278, 301, 326, 333, 350, 376, 378, 384, 394, 405, 408, 437, 476, 507, 521, 525, 547], "highest_polar_longitudinal_frequency_cm-1": 591}, "structure": {"cell": {"a": 5.137, "b": 5.924, "c": 6.625, "alpha": 102.82, "beta": 97.42, "gamma": 106.81}, "sites": [["Zn", "1a", 0, 0, 0], ["Ni", "1c", 0, 0.5, 0], ["Ni", "2i", 0.2002, 0.4004, 0.4005], ["Ni", "2i", 0.2008, 0.8998, 0.3998], ["Ni", "2i", 0.3988, 0.3, 0.7992], ["Ni", "2i", 0.3998, 0.7996, 0.7998], ["O", "2i", 0.0995, 0.4504, 0.7002], ["O", "2i", 0.1006, 0.9493, 0.6976], ["O", "2i", 0.3017, 0.3524, 0.101], ["O", "2i", 0.3025, 0.849, 0.1009], ["O", "2i", 0.5002, 0.7497, 0.5009]], "relaxed_in": "r²SCAN+U (U = 2.4 eV on Ni)", "starting_structure": "a calculated one from the Materials Project"}, "ground_state": {"method": "r²SCAN+U", "program": "dft", "energy_above_hull_meV_per_atom": 13, "magnetic_order": "ferrimagnetic"}, "notes_on_the_results": {"notes": ["Of the 7.52 that the ions add to the mean permittivity, 2.19 comes from the vibration at 370 cm⁻¹ (kinetic energy 79% O and 21% Ni), 1.29 from that at 385 cm⁻¹ (85% O and 15% Ni) and 1.18 from that at 377 cm⁻¹ (85% O and 15% Ni). The lowest vibration that adds 0.1 or more is at 165 cm⁻¹ (70% Zn and 26% Ni), and adds 0.12. The polar vibrations' mean frequency, weighted by what each adds and taken over inverse squares, is 351 cm⁻¹. That leaves out those under 165 cm⁻¹, which together add only 0.08.", "The lowest optical vibration's kinetic energy is 54% Zn and 39% Ni, and the highest one's 100% O.", "The structure's symmetry forbids piezoelectricity.", "For comparison, the crystal was relaxed again and calculated wholly in PBEsol, with a U of 6.2 eV on Ni. Its volume there is 0.2% smaller. Its gap on the k-mesh is then 2.51 eV. That gives a mean electronic permittivity of 5.75 and a static one of 13.6, with the lowest vibration at 150 cm⁻¹. That relaxation, and any run in PBEsol with phonons or Berry phases, count in this record's times, but not in its values."]}, "run_times": {"this_property": ["r²SCAN+U finite-difference Γ-point phonons with their ground state (20 atoms, 60 k-points, spin-polarised): 21 min on 16 vCPUs (Intel Xeon).", "r²SCAN+U single point with Berry-phase polarisation, 61 runs (20 atoms, 80 k-points, spin-polarised): 23 s to 1.7 min each on 16 vCPUs, summing to 46 min.", "HSE06 single point (20 atoms, 18 k-points, spin-polarised): 53 s on 16 vCPUs (Intel Xeon).", "HSE06 DFPT permittivity and Born charges with their ground state (20 atoms, 18 k-points, further k-points of its own for the field's response, spin-polarised): 9.0 min on 16 vCPUs (Intel Xeon).", "PBEsol+U single point (20 atoms, 60 k-points, spin-polarised): 21 s on 4 vCPUs (AMD EPYC).", "PBEsol+U single point (20 atoms, 240 k-points, spin-polarised): 23 s on 16 vCPUs (AMD EPYC).", "PBEsol+U relaxation (20 atoms, 60 k-points, spin-polarised, 5 steps): 12 s on 16 vCPUs (AMD EPYC).", "PBEsol+U single point with band energies, 2 runs (20 atoms, 240 k-points, spin-polarised): 24 s (bands at 14 k-points) and 34 s (bands at 204 k-points) on 16 vCPUs (AMD EPYC).", "PBEsol+U DFPT Γ-point phonons, permittivity and Born charges with their ground state (20 atoms, 80 k-points, further k-points of its own for the field's response, spin-polarised): 6.5 min on 16 vCPUs (Intel Xeon).", "Together these used 23 vCPU-hours."]}}